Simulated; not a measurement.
{"series": "Permittivity and gap: perovskite AZrO₃, as a (001) film at −2% biaxial strain", "what_changes": "A", "about": "These values are gathered from the members' own records, and the series may have further members that aren't given here. A pair of members is compared in the methods that have both. The methods disagree on it if two put it in opposite orders, each by more than any stated margin, and it's otherwise too close to tell if one is within that margin. Signs are counted likewise. A percentage is null where the mean size is within the margin. Agreement between methods doesn't show that they're right.", "quantities": [{"quantity": "1000 over the static permittivity normal to the film", "methods_and_checks": ["DFT in VASP at 0 K, in small ordered cells, from structures that the learned potential PET-MAD proposed. Each functional has its own relaxations. A ferroelectric cell's permittivity is that of one frozen domain. So a dopant or strain that makes it more polar can lower it here, and yet raise it at room temperature, by bringing the Curie point nearer. No such permittivity has a check against measurements. Of the checks against measurements that bear on such cells, r²SCAN+rVV10 passed 2 and missed 1, as the members' records say."], "members": [{"member": "Ba", "r²SCAN+rVV10": 17.9, "PBEsol": 16.3, "LDA": 19.0}, {"member": "Ca", "r²SCAN+rVV10": 28.3, "PBEsol": 25.7, "LDA": 29.0}, {"member": "Sr", "r²SCAN+rVV10": 24.3, "PBEsol": 22.2, "LDA": 25.4}], "agreement": {"margin": 0.4, "all methods": {"on_each_member's_sign": {"agree": 3, "disagree": 0}, "on_each_pair's_order": {"agree": 3, "disagree": 0}}, "PBEsol against r²SCAN+rVV10": {"on_each_member's_sign": {"agree": 3, "disagree": 0}, "on_each_pair's_order": {"agree": 3, "disagree": 0}, "mean_difference": -2.1, "mean_absolute_difference_as_percent_of_the_mean_size": 8.9, "mean_absolute_difference_in_changes_between_members_as_percent_of_their_mean_size": 9.6}, "LDA against r²SCAN+rVV10": {"on_each_member's_sign": {"agree": 3, "disagree": 0}, "on_each_pair's_order": {"agree": 3, "disagree": 0}, "mean_difference": 0.967, "mean_absolute_difference_as_percent_of_the_mean_size": 4.1, "mean_absolute_difference_in_changes_between_members_as_percent_of_their_mean_size": 3.8}}}, {"quantity": "1000 over the mean static permittivity", "methods_and_checks": ["DFT in VASP at 0 K, in small ordered cells, from structures that the learned potential PET-MAD proposed. Each functional has its own relaxations. A ferroelectric cell's permittivity is that of one frozen domain. So a dopant or strain that makes it more polar can lower it here, and yet raise it at room temperature, by bringing the Curie point nearer. No such permittivity has a check against measurements. Of the checks against measurements that bear on such cells, r²SCAN+rVV10 passed 2 and missed 1, as the members' records say."], "members": [{"member": "Ba", "r²SCAN+rVV10": 24.8, "PBEsol": 22.4, "LDA": 25.2}, {"member": "Ca", "r²SCAN+rVV10": 30.3, "PBEsol": 27.4, "LDA": 29.6}, {"member": "Sr", "r²SCAN+rVV10": 31.0, "PBEsol": 28.8, "LDA": 32.1}], "agreement": {"margin": 0.4, "all methods": {"on_each_member's_sign": {"agree": 3, "disagree": 0}, "on_each_pair's_order": {"agree": 3, "disagree": 0}}, "PBEsol against r²SCAN+rVV10": {"on_each_member's_sign": {"agree": 3, "disagree": 0}, "on_each_pair's_order": {"agree": 3, "disagree": 0}, "mean_difference": -2.5, "mean_absolute_difference_as_percent_of_the_mean_size": 8.7, "mean_absolute_difference_in_changes_between_members_as_percent_of_their_mean_size": 11.3}, "LDA against r²SCAN+rVV10": {"on_each_member's_sign": {"agree": 3, "disagree": 0}, "on_each_pair's_order": {"agree": 3, "disagree": 0}, "mean_difference": 0.267, "mean_absolute_difference_as_percent_of_the_mean_size": 2.6, "mean_absolute_difference_in_changes_between_members_as_percent_of_their_mean_size": 29.0}}}, {"quantity": "the permittivity between fields of ±1 MV/cm normal to the film", "methods_and_checks": ["DFT in VASP at 0 K, in small ordered cells, from structures that the learned potential PET-MAD proposed. Each functional has its own relaxations. For such cells it has no check against measurements."], "members": [{"member": "Ba", "r²SCAN+rVV10": 55.1, "PBEsol": 60.3, "LDA": 52.4}, {"member": "Ca", "r²SCAN+rVV10": 35.2, "PBEsol": 39.1, "LDA": 34.3}, {"member": "Sr", "r²SCAN+rVV10": 41.2, "PBEsol": 45.3, "LDA": 39.0}], "agreement": {"margin": 1.6, "all methods": {"on_each_member's_sign": {"agree": 3, "disagree": 0}, "on_each_pair's_order": {"agree": 3, "disagree": 0}}, "PBEsol against r²SCAN+rVV10": {"on_each_member's_sign": {"agree": 3, "disagree": 0}, "on_each_pair's_order": {"agree": 3, "disagree": 0}, "mean_difference": 4.4, "mean_absolute_difference_as_percent_of_the_mean_size": 10.0, "mean_absolute_difference_in_changes_between_members_as_percent_of_their_mean_size": 6.5}, "LDA against r²SCAN+rVV10": {"on_each_member's_sign": {"agree": 3, "disagree": 0}, "on_each_pair's_order": {"agree": 3, "disagree": 0}, "mean_difference": -1.93, "mean_absolute_difference_as_percent_of_the_mean_size": 4.4, "mean_absolute_difference_in_changes_between_members_as_percent_of_their_mean_size": 9.0}}}, {"quantity": "the gap, in eV", "methods_and_checks": ["DFT in VASP at 0 K, in small ordered cells, from structures that the learned potential PET-MAD proposed. Each functional has its own relaxations, but for the hybrids and any G₀W₀, which are on the r²SCAN+rVV10 structures. Of the checks against measurements that bear on such cells, HSE06 passed 1 and missed none, as the members' records say."], "members": [{"member": "Ba", "r²SCAN+rVV10": 3.82, "PBEsol": 3.3, "LDA": 3.32, "HSE06": 4.84, "dielectric-dependent hybrid": 5.15}, {"member": "Ca", "r²SCAN+rVV10": 4.57, "PBEsol": 4.0, "LDA": 4.02, "HSE06": 5.68, "dielectric-dependent hybrid": 6.08}, {"member": "Sr", "r²SCAN+rVV10": 4.35, "PBEsol": 3.81, "LDA": 3.83, "HSE06": 5.42, "dielectric-dependent hybrid": 5.84}], "agreement": {"margin": 0.02, "all methods": {"on_each_member's_sign": {"agree": 3, "disagree": 0}, "on_each_pair's_order": {"agree": 3, "disagree": 0}}, "PBEsol against r²SCAN+rVV10": {"on_each_member's_sign": {"agree": 3, "disagree": 0}, "on_each_pair's_order": {"agree": 3, "disagree": 0}, "mean_difference": -0.543, "mean_absolute_difference_as_percent_of_the_mean_size": 12.8, "mean_absolute_difference_in_changes_between_members_as_percent_of_their_mean_size": 6.7}, "LDA against r²SCAN+rVV10": {"on_each_member's_sign": {"agree": 3, "disagree": 0}, "on_each_pair's_order": {"agree": 3, "disagree": 0}, "mean_difference": -0.523, "mean_absolute_difference_as_percent_of_the_mean_size": 12.3, "mean_absolute_difference_in_changes_between_members_as_percent_of_their_mean_size": 6.7}, "HSE06 against r²SCAN+rVV10": {"on_each_member's_sign": {"agree": 3, "disagree": 0}, "on_each_pair's_order": {"agree": 3, "disagree": 0}, "mean_difference": 1.07, "mean_absolute_difference_as_percent_of_the_mean_size": 25.1, "mean_absolute_difference_in_changes_between_members_as_percent_of_their_mean_size": 12.0}, "dielectric-dependent hybrid against r²SCAN+rVV10": {"on_each_member's_sign": {"agree": 3, "disagree": 0}, "on_each_pair's_order": {"agree": 3, "disagree": 0}, "mean_difference": 1.44, "mean_absolute_difference_as_percent_of_the_mean_size": 34.0, "mean_absolute_difference_in_changes_between_members_as_percent_of_their_mean_size": 24.0}}}]}